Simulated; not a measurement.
{"formula": "Ba3P3O10Br", "space_group": "P2_12_12_1", "property": "electric field gradients and quadrupole couplings", "method": {"name": "r²SCAN", "program": "dft", "known_error": "In our tests on 74 crystals, 83 quadrupole couplings of various elements lay typically 10% from the measured ones, and within 25% four times in five, though small ones can be far off."}, "notes": ["The gradients are for atoms at rest. Vzz is the tensor's principal value of largest size. A coupling is the size of eQVzz/h, for the isotope's tabulated quadrupole moment Q (Stone, IAEA, INDC(NDS)-0833, 2021). A site's number counts its element's sites in the structure's order.", "The remaining notes are on the crystal's structure and ground state.", "The gap in r²SCAN is typically 20 to 30% too narrow, by our tests."], "caution": "Some of these results are doubtful; see the notes after them.", "structure": {"cell": {"a": 7.25, "b": 11.336, "c": 13.963}, "sites": [["Ba", "4a", 0.1211, 0.0053, 0.181], ["Ba", "4a", 0.1174, 0.739, 0.9109], ["Ba", "4a", 0.1415, 0.2573, 0.8858], ["P", "4a", 0.0825, 0.5074, 0.7477], ["P", "4a", 0.1137, 0.9743, 0.4769], ["P", "4a", 0.1814, 0.5153, 0.5371], ["O", "4a", 0.0243, 0.8931, 0.7648], ["O", "4a", 0.0433, 0.1126, 0.7334], ["O", "4a", 0.0745, 0.6113, 0.4879], ["O", "4a", 0.1106, 0.4652, 0.0093], ["O", "4a", 0.1254, 0.3909, 0.5154], ["O", "4a", 0.1585, 0.9512, 0.3734], ["O", "4a", 0.1747, 0.8744, 0.5429], ["O", "4a", 0.1675, 0.0952, 0.5148], ["O", "4a", 0.1854, 0.5415, 0.6478], ["O", "4a", 0.2377, 0.4989, 0.8196], ["Br", "4a", 0.0354, 0.7275, 0.1943]], "relaxed_in": "r²SCAN", "starting_structure": "a measured one from the Crystallography Open Database"}, "values": {"sites": {"Ba1": {"Vzz_1e21_V_per_m2": 7.84, "asymmetry": 0.26, "isotope": "137Ba", "quadrupole_coupling_size_MHz": 44.8, "highest_NQR_line_MHz": 22.6}, "Ba2": {"Vzz_1e21_V_per_m2": 7.41, "asymmetry": 0.15, "isotope": "137Ba", "quadrupole_coupling_size_MHz": 42.3, "highest_NQR_line_MHz": 21.2}, "Ba3": {"Vzz_1e21_V_per_m2": -7.96, "asymmetry": 0.91, "isotope": "137Ba", "quadrupole_coupling_size_MHz": 45.5, "highest_NQR_line_MHz": 25.7}, "P1": {"Vzz_1e21_V_per_m2": 7.28, "asymmetry": 0.14}, "P2": {"Vzz_1e21_V_per_m2": 8.38, "asymmetry": 0.14}, "P3": {"Vzz_1e21_V_per_m2": -6.44, "asymmetry": 0.66}, "O1": {"Vzz_1e21_V_per_m2": 7.92, "asymmetry": 0.2, "isotope": "17O", "quadrupole_coupling_size_MHz": 4.9, "highest_NQR_line_MHz": 1.46}, "O2": {"Vzz_1e21_V_per_m2": 7.79, "asymmetry": 0.15, "isotope": "17O", "quadrupole_coupling_size_MHz": 4.82, "highest_NQR_line_MHz": 1.44}, "O3": {"Vzz_1e21_V_per_m2": 7.9, "asymmetry": 0.14, "isotope": "17O", "quadrupole_coupling_size_MHz": 4.89, "highest_NQR_line_MHz": 1.46}, "O4": {"Vzz_1e21_V_per_m2": 14.4, "asymmetry": 0.14, "isotope": "17O", "quadrupole_coupling_size_MHz": 8.88, "highest_NQR_line_MHz": 2.66}, "O5": {"Vzz_1e21_V_per_m2": 8.03, "asymmetry": 0.17, "isotope": "17O", "quadrupole_coupling_size_MHz": 4.97, "highest_NQR_line_MHz": 1.48}, "O6": {"Vzz_1e21_V_per_m2": 7.76, "asymmetry": 0.19, "isotope": "17O", "quadrupole_coupling_size_MHz": 4.8, "highest_NQR_line_MHz": 1.43}, "O7": {"Vzz_1e21_V_per_m2": 7.9, "asymmetry": 0.02, "isotope": "17O", "quadrupole_coupling_size_MHz": 4.89, "highest_NQR_line_MHz": 1.47}, "O8": {"Vzz_1e21_V_per_m2": 7.96, "asymmetry": 0.2, "isotope": "17O", "quadrupole_coupling_size_MHz": 4.93, "highest_NQR_line_MHz": 1.47}, "O9": {"Vzz_1e21_V_per_m2": 13.5, "asymmetry": 0.31, "isotope": "17O", "quadrupole_coupling_size_MHz": 8.33, "highest_NQR_line_MHz": 2.45}, "O10": {"Vzz_1e21_V_per_m2": 7.69, "asymmetry": 0.09, "isotope": "17O", "quadrupole_coupling_size_MHz": 4.76, "highest_NQR_line_MHz": 1.43}, "Br": {"Vzz_1e21_V_per_m2": -4.35, "asymmetry": 0.41, "Vzz_axis": "at 43° to its shortest bond (to Ba)", "isotope": "79Br", "quadrupole_coupling_size_MHz": 32.5, "highest_NQR_line_MHz": 16.7}}}, "ground_state": {"method": "r²SCAN", "program": "dft", "energy_above_hull_meV_per_atom": 0, "magnetic_order": "none"}, "notes_on_the_results": {"notes": ["By Löwdin's projections, Br's p orbital along the axis of Vzz holds 1.85 electrons, and the two across it 1.80 each on average. These counts move charge from anions to cations, so they compare only between sites with like neighbours, and to about 0.03 electron. In our tests an imbalance of under 0.2 electron followed the gradient poorly.", "Where the asymmetry is near 1, Vzz's sign and axis say little."]}, "run_times": {"this_property": ["r²SCAN single point with electric field gradients (68 atoms, 54 k-points): 71 s on 16 vCPUs (AMD EPYC).", "r²SCAN single point (68 atoms, 54 k-points): 1.9 min on 16 vCPUs (AMD EPYC).", "Together these used 49 vCPU-minutes."]}}